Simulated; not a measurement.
{"step": "(CH3)2NNH2* → CH3N(CH2)NH2* + H*", "covered_by": "C2H5*, 5 in the cell, or 4.9 a nm²", "face": "Ru(0001)", "about": "Part of a network of reactions for the thermal atomic layer deposition of Ru on itself. The slab was cut from the crystal at rev-vdW-DF2's lattice (a = 2.711, c = 4.276 Å), and is 6.4 Å thick, with its lowest 50% of atoms held. In rev-vdW-DF2's tests of this slab with Cl, CO and an adatom, a finer k-mesh than the energies' moved an energy of adsorption by up to 0.01 eV (0.5%), a wider cell (where the site was the same) by 0.01 eV (0.6%), and more held layers by 0.07 eV (3.3%), where the percentages are of those energies' mean size.", "method": "Plane-wave PAW DFT in our DFT code. rev-vdW-DF2 made the structures and vibrations, from starts that learned potentials proposed, and r²SCAN+rVV10, optB88-vdW and RPBE are single points on those structures. optB88-vdW is close kin to rev-vdW-DF2, so their agreement shows little. RPBE has no dispersion, so it binds large fragments too weakly, to the slab and to each other. A star marks what is adsorbed. Energies are electronic, with no zero-point energy unless they say so. PET-MAD ran with D3 dispersion. The slab is Ru64, with its lowest 32 atoms held, in a cell of 1.02 nm² by 25 Å, with a dipole correction. Its k-mesh is 2×2 shifted for structures and 3×3 shifted for energies, which are extrapolated from a Gaussian smearing of 0.2 eV. Each energy had a search for lower electronic states. rev-vdW-DF2's also tested for a magnet, and the other methods have spin only where it found one. In a bond or a structure the slab's atoms are marked (s) and the layer's (l), and z is from the slab's highest atom under the layer alone. Atoms count as bonded within 1.22 times the sum of their covalent radii plus 0.1 Å, and hollows of different stacking aren't told apart. Wavenumbers are with the slab held still, so by the reduced mass the stretch of a bond to one of its atoms is too low, by up to about half where that atom is much the lighter. The layer is held still too, so the stretch of a heavy atom's bond to one of its light atoms can be several times too low. The layer's copies are spectators, and whatever the equation names is added to them. Every structure has that same count, which stay whole on the slab but are arranged anew, and its energy is taken against the layer alone, as its own search arranged it, which needn't be the lowest way. What is added can squeeze the spectators into the rest of a small cell, which can cost more than on a wide face at this coverage. Only a metal atom that is added, bare or in a complex, may bond to spectators, and not if one of its ligands is their like. Any other bond to one counts as another species, and so as another step. Whether such a layer would form, or last at a process's temperature, isn't tested here. Each reactant and product is at its lowest found, in a cell of its own with the whole layer.", "the_layer_alone_in_rev-vdW-DF2": {"copies_by_their_bonds": {"C to 3 Ru; H to 1 Ru": 2, "C to 2 Ru": 1, "C to 3 Ru; H to 1 Ru (×2)": 1, "C to 1 Ru": 1}}, "search": "The learned potential PET-MAD began 18 scans and 40 guesses with the bonds half made, tried tops in 112 further arrangements of the spectators, and refined the lowest. DFT tried 3 of its lowest paths, and a lower one may exist. Moves between sites, of the spectators too, are taken to be faster than the step.", "known_errors": ["Against 15 barriers of small molecules on Ru, Rh, Ir and NiAl, derived from measurements (three are those of functionals that match molecular beams, one of them RPBE), the mean absolute error was 0.41 eV (46% of the mean size) in rev-vdW-DF2, 0.50 (55%) in r²SCAN+rVV10, 0.35 (39%) in optB88-vdW and 0.16 (18%) in RPBE. On average rev-vdW-DF2 put the 7 from the gas 0.56 eV (77%) too low, the 5 splittings on the surface 0.29 eV (31%) too low and the 3 recombinations 0.28 eV (22%) too high. In rev-vdW-DF2, 29 differences between them of over 0.2 eV (0.87 on average) were 58% off, and 86% had the right sign. So rev-vdW-DF2 missed our pass mark (0.2 eV and 25%, with differences under 50% off and 85% right in sign). RPBE met it. Trends between faces are barely tested. No measured case had a halogen, a precursor or a large ligand, or was on Mo or a silicide.", "That check is of clean faces. Among spectators only two values were checked, water's binding among O on Ru and CO's barrier to burning among O on Rh (with 0.44 of a layer, against the measured 0.5), and the mean absolute error was 0.18 eV (20% of the mean size) in rev-vdW-DF2, 0.33 (37%) in r²SCAN+rVV10, 0.18 (21%) in optB88-vdW and 0.27 (30%) in RPBE. These are too few for a pass.", "A lower arrangement may exist. A fragment that is no step's reactant has seldom had such a start.", "Of 161 random states and tops on covered faces, a search twice as long from another seed found one lower by over 0.1 eV for 29 (18%), by 1.12 eV at most, and only a higher one for 25. It found one for 1 of the 2 that had none.", "In 14 random cases with no spin in the narrower cells, VASP's r²SCAN+rVV10 gave the saddles' heights over their two ends within 0.008 eV of this program's on average (1.0% of their mean size), and 0.04 eV at worst."], "outcome": "The top is a saddle that was converged on DFT's forces, with a negative curvature along its mode. DFT relaxations from its two sides gave the structures before and after it. Those could stop at 0.05 eV/Å, so either may be a shelf and no true minimum.", "top_above_the_reactants_eV": {"covered": {"rev-vdW-DF2": 0.8, "r²SCAN+rVV10": 0.78, "optB88-vdW": 0.86, "RPBE": 1.07, "range": "0.29 eV, 33% of their mean size (0.08 eV without RPBE)"}, "clean": {"rev-vdW-DF2": 0.55, "r²SCAN+rVV10": 0.54, "optB88-vdW": 0.66, "RPBE": 0.7}}, "top_above_the_free_molecule_eV": {"covered": {"rev-vdW-DF2": -0.1, "r²SCAN+rVV10": -0.31, "optB88-vdW": -0.14, "RPBE": 1.56, "range": "1.87 eV, 355% of their mean size (0.21 eV without RPBE)", "signs": "differ, but only by RPBE's"}, "clean": {"rev-vdW-DF2": -1.26, "r²SCAN+rVV10": -1.52, "optB88-vdW": -1.15, "RPBE": 0.21}}, "rise_of_the_top_from_the_clean_face_eV": {"rev-vdW-DF2": 1.16, "r²SCAN+rVV10": 1.21, "optB88-vdW": 1.0, "RPBE": 1.35, "range": "0.35 eV, 30% of their mean size (0.21 eV without RPBE)", "signs": "agree"}, "rates": {"about": "By transition-state theory, at kT/h over the highest in free energy of the top and the two sides, with no tunnelling, diffusion or count of equivalent paths. Where two fragments meet, a constant is per site, and is to be multiplied by both coverages. The adsorbate's atoms vibrate harmonically on a rigid slab, with imaginary modes and those under 50 cm⁻¹ raised to that, which understates the entropy of what is loosely bound. They leave out the layer's own vibrations and the entropy of its arrangements. The products apart have no energy here, so no rise to them is counted.", "°C": [200, 300, 400], "forward": {"rev-vdW-DF2_zero_point_change_to_the_top_eV": -0.14, "rev-vdW-DF2_prefactor_over_the_top_at_300_°C_per_s": "1.2e+12", "log10_rate_constant_per_s": {"rev-vdW-DF2": [5.0, 6.2, 7.1], "r²SCAN+rVV10": [5.2, 6.4, 7.3], "optB88-vdW": [4.4, 5.7, 6.7], "RPBE": [2.1, 3.9, 5.2], "range": [3.1, 2.5, 2.1], "range_without_RPBE": [0.8, 0.7, 0.6]}}, "from_the_gas": {"about": "Of an ideal gas that is trapped at every collision, and then either leaves or takes this step, on 15 sites a nm². It assumes a free way to where the path begins, which may be a ready hole in the layer, so the real chance may be orders of magnitude lower.", "collisions_per_site_and_s_at_10_Pa": [10000.0, 9500.0, 8700.0], "log10_chance_per_collision_if_the_way_in_is_free": {"rev-vdW-DF2": [-3.6, -3.8, -4.0], "r²SCAN+rVV10": [-1.4, -2.0, -2.4], "optB88-vdW": [-3.2, -3.5, -3.6], "RPBE": [-21.4, -18.5, -16.4], "range": [20.0, 16.5, 14.0], "range_without_RPBE": [2.2, 1.8, 1.6]}}}, "in_rev-vdW-DF2": {"apart": {"(CH3)2NNH2*": "N to 1 Ru", "H*": "H to 3 Ru"}, "along_the_path": {"before": {"eV_against_the_top_on_the_structures_mesh": -0.76, "parting_C6–H8_Å": 1.11, "bonded": "N to 1 Ru"}, "top": {"eV_against_the_top_on_the_structures_mesh": 0.0, "parting_C6–H8_Å": 1.46, "bonded": "C to 1 Ru; H to 1 Ru; N to 1 Ru"}, "after": {"eV_against_the_top_on_the_structures_mesh": -0.8, "parting_C6–H8_Å": 2.29, "bonded": "C to 1 Ru; H to 3 Ru; N to 1 Ru"}}, "at_the_top": {"bonds_to_the_slab_Å": {"C6–Ru(s)": [2.31], "H8–Ru(s)": [1.7], "N10–Ru(s)": [2.19]}, "own_bonds_Å": {"C1–N5": 1.46, "N5–C6": 1.45, "N5–N10": 1.45}, "bader_charge_e": -0.05, "bader_charges_e": {"C1": 0.32, "N5": -0.65, "C6": 0.16, "N10": -0.69}, "work_function_eV": {"the_layer_alone": 3.69, "with_it": 3.2}, "wavenumbers_cm-1": "945i 97 115 192 209 245 256 288 354 430 517 554 590 751 792 966 1037 1059 1096 1122 1184 1230 1270 1383 1404 1430 1442 1569 1760 2855 2934 2966 2992 3015 3262 3335", "to_the_nearest_spectators_Å": ["H11–H(l) 1.78", "H9–H(l) 1.85", "H7–H(l) 1.92"], "structure_Å": "C1 0.00 0.00 4.27; H2 -0.94 -0.48 4.60; H3 0.00 1.05 4.61; H4 0.85 -0.51 4.75; N5 0.18 -0.04 2.82; C6 0.25 -1.40 2.29; H7 -0.72 -1.91 2.31; H8 1.35 -1.39 1.34; H9 0.90 -1.97 2.97; N10 -0.85 0.72 2.16; H11 -1.78 0.46 2.51; H12 -0.70 1.71 2.41; Ru(s) 0.33 -1.61 -0.01; Ru(s) -1.01 0.75 -0.02; H(l) -2.95 -0.71 3.15; H(l) 2.72 -2.14 3.22; H(l) -2.57 -2.20 1.85"}}, "notes": ["In RPBE the reactant lies above the free molecule at this structure, so barriers and rates from that state mean little there."], "doubts": ["The barrier to getting through the layer from the gas has no estimate here, and may be what limits this step."], "run_times": ["a search for a fragment's layers with the learned potential PET-MAD (141 atoms): 2,943 s on 16 vCPUs (AMD EPYC).", "anneals by molecular dynamics, and relaxations with a learned potential, and not DFT (99 atoms): 108 s on one shared H100.", "relaxations with a learned potential, and not DFT (99 atoms): 2 s on one shared H100.", "rev-vdW-DF2 relaxation of a slab in our DFT code, 5 runs (99 atoms): 84 to 169 s each on 16 vCPUs (AMD EPYC, Intel Xeon).", "rev-vdW-DF2 single point on a slab in our DFT code, with a search for lower electronic states, 3 runs (99 to 111 atoms): 53 to 432 s each on 16 vCPUs (AMD EPYC, Intel Xeon).", "a search for a fragment's poses with the learned potential PET-MAD (76 atoms): 376 s on 16 vCPUs (AMD EPYC).", "a search for a step's saddles with the learned potential PET-MAD, 2 runs (76 to 111 atoms): 800 to 1,339 s each on 16 vCPUs (AMD EPYC, Intel Xeon).", "a search for a fragment's poses among spectators with the learned potential PET-MAD (111 atoms): 667 s on 16 vCPUs (AMD EPYC).", "rev-vdW-DF2 search for a saddle and its ends in our DFT code, with the learned potential PET-MAD choosing the steps (111 atoms): 2,369 s on 16 vCPUs (Intel Xeon).", "r²SCAN+rVV10 single point on a slab in our DFT code, with a search for lower electronic states, 2 runs (99 to 111 atoms): 129 to 223 s each on 16 vCPUs (AMD EPYC, Intel Xeon).", "optB88-vdW single point on a slab in our DFT code, with a search for lower electronic states, 2 runs (99 to 111 atoms): 46 to 86 s each on 16 vCPUs (AMD EPYC, Intel Xeon).", "RPBE single point on a slab in our DFT code, with a search for lower electronic states, 2 runs (99 to 111 atoms): 39 to 73 s each on 16 vCPUs (AMD EPYC, Intel Xeon).", "rev-vdW-DF2 force constants of an adsorbate by finite differences in our DFT code, 2 runs (111 atoms): 495 to 831 s each on 16 vCPUs (AMD EPYC, Intel Xeon)."]}